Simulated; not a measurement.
{"formula": "Sr2RhIr3", "space_group": "R-3m", "property": "band gap", "method": {"name": "HSE06, without phonons or spin–orbit coupling", "program": "dft", "known_error": "In our tests HSE06 closed several narrow gaps, of up to 0.3 eV, and an optical one of 0.75 eV. A zero can also be false where the real crystal has a lower symmetry."}, "caution": "The crystal's structure or ground state is in some doubt; see the notes after the results.", "values": {"band_gap_eV": 0.0}, "structure": {"cell": {"a": 5.382, "c": 13.64}, "sites": [["Sr", "6c", 0, 0, 0.3756], ["Rh", "3a", 0, 0, 0], ["Ir", "9d", 0.5, 0, 0.5]], "relaxed_in": "r²SCAN", "starting_structure": "a calculated one from the Alexandria database"}, "ground_state": {"method": "r²SCAN", "program": "dft", "energy_above_hull_meV_per_atom": 30, "band_gap_eV": 0.0, "band_gap_with_spin_orbit_eV": 0.0, "magnetic_order": "antiferromagnetic", "kind_of_order_is_decided_in_this_method": false}, "notes_on_the_results": {"notes": ["The remaining notes are on the crystal's structure and ground state.", "The magnetic order is undecided, since the lowest states are too close to rank with confidence. DFT often gives a metal weak moments that the real one lacks, so this one's may not be real.", "Spin–orbit coupling takes the ground state's density of states at the Fermi level from 0.73 to 0.92 per eV per atom. So large a change may come from a sharp peak, and is then unreliable.", "The moments vanish in a run with spin–orbit coupling, so the magnetic order that is given may exist only without it."]}, "run_times": {"this_property": ["HSE06 single point with band energies (12 atoms, 64 k-points, bands at 7 k-points, spin-polarised): 87 s on 16 vCPUs (AMD EPYC)."]}}